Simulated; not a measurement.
{"material": "amorphous SiO₂/largely crystalline HfO₂ with an oxide layer of 50% Be and 50% V, at 10.9×10¹⁴ cations/cm²", "family": "thinner and thicker dipole layers between amorphous silica and largely crystalline hafnia", "design": {"dopant": "V", "codopant": "Be", "share": 50, "cations": 12}, "added_cations_1e14_per_cm2": {"Be": 5.44, "V": 5.44}, "method": "Learned potentials made this structure. NEP89 quenched the two films, and PET-MAD relaxed them, and then, with every mass set to 25 u, melted the middle of the stack at 5000 K, held it at 3200 K for 4.5 ps, cooled it to 1400 K in 9 ps and then to 100 K, and relaxed it. r²SCAN at 500 eV (PAW, Γ point, dipole correction) then relaxed it for up to 12 steps, towards 0.12 eV/Å. Atoms tagged 0 stayed where the potentials put them, and those tagged 2 moved as one body. The undoped stacks' and crystalline oxides' values were calculated beforehand in the DFT code, with the same PAW files. A threshold shift is the vacuum step of a blank, which is the same stack with a layer of HfO₂, less this stack's. The blank's layer has as many cations as this one. What HSE06 adds to the blank is taken from a blank with eight. No cell was tested for whether bonds still join the silica to the hafnia.", "check_against_measurements": "At this dose the method failed its check. With La, Al and Y, mean shifts from the blank were 0.37 V off, where predicting no shift gives 0.29, though the three came out in the measured order. From the stack with no layer, which wasn't the check's zero, they were 0.20 V off. The measured values were interpolated or scaled from other doses, and the other elements and quantities are unchecked at this one. No measured shift was compared for Be. No measured shift was compared for V.", "limits": "There is no silicon channel, gate metal or fixed charge, and the layer was put at the interface by hand. The potentials have no explicit long-range electrostatics. PET-MAD's energies favour large dipoles more than r²SCAN's do, so it probably exaggerates differences between layers. The slab's free faces can set its gap. The melt's height is fixed by an assumed volume for each oxide, which the added thickness mostly repeats.", "note": "This is one small glass. Its step scatters from glass to glass by 0.6 to 1.2 V, depending on the layer, so only the mean of many is a prediction. A state's shares are as the DFT code divides it among the atoms, and another division would give other shares.", "zero_of_the_shifts": "The blank only adds HfO₂ to HfO₂, which should shift nothing, yet its vacuum step lies 0.41 ± 0.05 V from that of the stack with no layer, for an unknown cause. So the zero of these shifts is unsure by about that much, and those from the blank were mostly more negative than the measured ones. This layer's mean shift is negative from the blank and positive from the stack with no layer, so the calculation doesn't show which way it moves a threshold.", "threshold_shift_of_all_cells_V": {"mean": -0.042, "standard_error": 0.078, "cells": 124, "mean_from_the_stack_with_no_layer": 0.357}, "r2SCAN": {"vacuum_step_hafnia_less_silica_eV": -2.824, "slab_gap_eV": 2.001, "highest_filled_state_shares": {"Si": 0.04, "O": 0.94, "Hf": 0.0, "V": 0.0, "Be": 0.02}, "lowest_empty_state_shares": {"Si": 0.0, "O": 0.3, "Hf": 0.03, "V": 0.67, "Be": 0.0}, "threshold_shift_V": 1.24, "largest_force_left_eV_per_angstrom": 0.109, "dopants": {"Be": {"effective_coordination_number": 3.41, "oxygen_bond_angstrom": 1.595, "share_of_its_oxygens_on_Si": 0.17, "share_of_its_oxygens_on_Hf": 0.56}, "V": {"effective_coordination_number": 3.74, "oxygen_bond_angstrom": 1.714, "share_of_its_oxygens_on_Si": 0.04, "share_of_its_oxygens_on_Hf": 0.61}}, "Si_O_Si_bridges": 46, "oxygens_on_one_Si": 4, "O_O_bonds": 0}, "structure_from_the_learned_potentials": {"cell_angstrom": [10.5, 10.5, 30.0], "elements": "Si Si O O O O O Si O O Si O O O Si O O O Si O O Si Si O O O O Si O O O O Si O Si O Si O Si O O O O O Si O Si Si Si O O Si Si O O O O O O Si O O O O O Si O Si Si O Si O O O O Hf O Hf Hf Hf O O O O O O Hf Hf Hf O O O Hf Hf Hf O O O O O Hf O O O O Hf Hf O O Hf O Hf O O O Hf Hf O O O Hf Hf O O Hf O Hf Hf O Hf O Hf O O O O O O O O O O O O V V V O O O Be Be V O O O O Be V O O O Be O O V O O O O Be O Be O O O O", "tags": "000111010100000011001001000110110001111011011111100000000101101100010110222122122112112112122112112122221111222212121212121111222122111111112222111111111111111111111111111111111", "positions_angstrom": [[7.484, 8.54, 6.23], [7.099, 0.85, 6.218], [1.597, 6.34, 5.887], [5.421, 0.353, 11.964], [5.556, 4.583, 12.178], [0.345, 0.942, 11.04], [4.735, 9.194, 8.896], [1.83, 8.974, 11.664], [6.748, 2.186, 5.352], [0.163, 9.103, 11.56], [2.865, 2.581, 6.355], [6.34, 3.605, 7.462], [8.898, 7.745, 6.276], [1.711, 3.65, 5.918], [1.023, 4.974, 6.529], [5.766, 0.5, 7.118], [2.739, 4.965, 12.537], [8.162, 4.961, 12.282], [5.43, 6.338, 5.993], [4.28, 2.982, 5.715], [6.65, 2.436, 11.05], [6.027, 9.98, 8.368], [9.657, 0.68, 8.049], [9.873, 3.192, 11.366], [5.428, 6.012, 7.608], [2.886, 7.628, 7.844], [1.308, 4.886, 8.131], [3.299, 3.684, 13.432], [1.662, 6.163, 10.342], [9.919, 5.189, 6.337], [6.631, 0.297, 9.586], [0.201, 5.52, 12.446], [6.574, 5.019, 8.245], [10.076, 2.051, 8.843], [5.82, 3.424, 5.922], [1.722, 3.02, 10.152], [6.765, 0.813, 11.101], [3.698, 2.31, 12.618], [1.635, 6.058, 11.968], [6.456, 7.503, 5.564], [3.544, 1.152, 10.265], [9.75, 5.266, 10.028], [7.07, 8.876, 7.778], [1.999, 7.561, 12.487], [5.772, 3.804, 10.802], [6.598, 4.774, 9.805], [9.532, 4.764, 11.575], [3.84, 0.84, 11.847], [9.732, 10.277, 10.874], [3.097, 2.569, 7.954], [2.08, 8.963, 5.758], [1.762, 10.338, 6.589], [2.645, 7.499, 6.24], [8.332, 1.097, 7.238], [2.472, 10.2, 8.032], [7.482, 9.965, 5.418], [10.321, 6.966, 8.288], [2.445, 8.78, 10.185], [4.007, 6.961, 5.55], [0.539, 5.832, 9.229], [2.757, 10.19, 12.325], [2.395, 1.121, 5.834], [9.498, 10.073, 9.254], [4.35, 3.579, 10.035], [0.201, 0.15, 6.918], [9.241, 6.435, 7.167], [7.943, 5.784, 7.858], [0.247, 2.368, 10.309], [3.154, 8.936, 8.766], [8.246, 0.17, 11.523], [3.175, 2.585, 9.564], [5.884, 4.93, 5.266], [5.627, 4.163, 22.718], [5.629, 7.664, 22.711], [8.155, 0.67, 22.912], [0.184, 7.63, 20.57], [8.152, 7.668, 22.909], [4.371, 0.663, 24.295], [5.326, 0.628, 20.517], [9.62, 4.166, 24.307], [2.901, 7.66, 22.902], [1.518, 9.361, 21.026], [1.464, 5.968, 21.034], [0.38, 0.676, 22.714], [2.325, 3.057, 14.611], [9.462, 3.57, 18.969], [4.372, 4.161, 24.301], [8.352, 4.55, 17.544], [2.746, 9.501, 19.296], [5.66, 2.415, 24.675], [7.358, 2.65, 18.17], [0.376, 4.163, 22.724], [9.621, 7.666, 24.296], [4.581, 7.082, 16.754], [0.122, 4.224, 20.602], [3.221, 2.409, 24.73], [9.382, 5.95, 20.506], [6.729, 5.908, 21.21], [0.412, 9.418, 24.658], [9.514, 2.446, 21.021], [1.789, 9.414, 23.191], [0.378, 7.662, 22.713], [2.905, 0.666, 22.905], [3.222, 9.411, 24.716], [7.911, 9.334, 17.148], [0.1, 0.655, 20.678], [5.55, 4.236, 20.483], [6.841, 1.037, 15.92], [8.471, 5.921, 24.729], [9.624, 0.667, 24.299], [5.631, 0.673, 22.716], [1.785, 2.413, 23.204], [5.218, 9.233, 16.517], [5.66, 9.414, 24.663], [1.437, 0.599, 19.176], [7.037, 5.916, 23.2], [2.723, 2.361, 19.357], [8.152, 4.167, 22.921], [8.591, 1.797, 13.853], [3.222, 5.916, 24.727], [5.485, 7.621, 20.592], [7.039, 9.418, 23.199], [1.531, 2.354, 21.044], [4.251, 4.191, 18.767], [8.074, 9.298, 19.407], [4.348, 2.477, 20.694], [4.369, 7.661, 24.29], [1.784, 5.911, 23.203], [8.473, 9.417, 24.727], [2.844, 5.861, 19.313], [0.411, 5.918, 24.675], [7.036, 2.417, 23.206], [4.245, 9.358, 20.701], [4.119, 7.293, 14.827], [6.758, 9.515, 21.034], [6.439, 0.1, 18.75], [4.269, 5.843, 20.768], [6.879, 2.348, 20.801], [9.492, 9.35, 20.867], [2.812, 8.942, 17.214], [8.473, 2.416, 24.734], [5.66, 5.915, 24.667], [0.412, 2.413, 24.678], [2.901, 4.162, 22.918], [4.73, 6.354, 13.431], [3.072, 2.209, 15.972], [6.567, 10.261, 17.002], [4.815, 7.286, 12.157], [2.833, 6.283, 17.224], [6.323, 6.029, 14.074], [6.886, 4.834, 13.033], [1.882, 7.634, 17.244], [9.739, 7.062, 17.262], [3.934, 0.675, 18.969], [6.73, 3.664, 14.401], [0.545, 7.638, 16.378], [10.206, 5.564, 17.842], [7.783, 6.07, 20.043], [7.756, 2.42, 15.023], [5.565, 5.283, 16.597], [1.677, 7.624, 19.058], [8.998, 0.741, 19.239], [3.702, 9.812, 16.329], [9.637, 8.078, 18.734], [8.258, 6.47, 16.632], [8.265, 2.304, 19.542], [7.171, 7.51, 19.446], [3.391, 0.583, 15.594], [2.135, 2.361, 17.34], [4.437, 7.481, 18.827], [4.814, 4.118, 17.321], [4.56, 2.876, 16.452], [5.726, 4.764, 15.028], [8.814, 3.338, 16.052], [4.308, 4.558, 14.352], [1.69, 4.188, 19.287], [7.084, 4.885, 19.14]]}, "structure_after_r2SCAN": {"cell_angstrom": [10.5, 10.5, 30.0], "elements": "Si Si O O O O O Si O O Si O O O Si O O O Si O O Si Si O O O O Si O O O O Si O Si O Si O Si O O O O O Si O Si Si Si O O Si Si O O O O O O Si O O O O O Si O Si Si O Si O O O O Hf O Hf Hf Hf O O O O O O Hf Hf Hf O O O Hf Hf Hf O O O O O Hf O O O O Hf Hf O O Hf O Hf O O O Hf Hf O O O Hf Hf O O Hf O Hf Hf O Hf O Hf O O O O O O O O O O O O V V V O O O Be Be V O O O O Be V O O O Be O O V O O O O Be O Be O O O O", "tags": "000111010100000011001001000110110001111011011111100000000101101100010110222122122112112112122112112122221111222212121212121111222122111111112222111111111111111111111111111111111", "positions_angstrom": [[7.484, 8.54, 6.23], [7.099, 0.85, 6.218], [1.597, 6.34, 5.887], [5.423, 0.304, 11.944], [5.606, 4.526, 12.197], [0.333, 0.918, 11.047], [4.735, 9.194, 8.896], [1.824, 8.923, 11.65], [6.748, 2.186, 5.352], [0.165, 9.069, 11.549], [2.865, 2.581, 6.355], [6.34, 3.605, 7.462], [8.898, 7.745, 6.276], [1.711, 3.65, 5.918], [1.023, 4.974, 6.529], [5.766, 0.5, 7.118], [2.831, 4.938, 12.645], [8.231, 4.957, 12.367], [5.43, 6.338, 5.993], [4.28, 2.982, 5.715], [6.662, 2.407, 11.076], [6.027, 9.98, 8.368], [9.657, 0.68, 8.049], [9.869, 3.173, 11.347], [5.428, 6.012, 7.608], [2.886, 7.628, 7.844], [1.308, 4.886, 8.131], [3.266, 3.515, 13.481], [1.704, 6.09, 10.364], [9.919, 5.189, 6.337], [6.633, 0.313, 9.57], [0.291, 5.41, 12.496], [6.574, 5.019, 8.245], [10.076, 2.051, 8.843], [5.82, 3.424, 5.922], [1.734, 2.98, 10.175], [6.771, 0.779, 11.092], [3.674, 2.22, 12.582], [1.694, 5.999, 11.989], [6.456, 7.503, 5.564], [3.552, 1.102, 10.227], [9.775, 5.318, 10.086], [7.07, 8.876, 7.778], [2.006, 7.518, 12.491], [5.784, 3.764, 10.795], [6.593, 4.755, 9.81], [9.576, 4.744, 11.606], [3.841, 0.768, 11.799], [9.73, 10.245, 10.865], [3.097, 2.569, 7.954], [2.08, 8.963, 5.758], [1.762, 10.338, 6.589], [2.645, 7.499, 6.24], [8.332, 1.097, 7.238], [2.472, 10.2, 8.032], [7.482, 9.965, 5.418], [10.321, 6.966, 8.288], [2.439, 8.73, 10.178], [4.007, 6.961, 5.55], [0.555, 5.836, 9.235], [2.759, 10.134, 12.301], [2.395, 1.121, 5.834], [9.503, 10.066, 9.247], [4.348, 3.539, 10.07], [0.201, 0.15, 6.918], [9.241, 6.435, 7.167], [7.943, 5.784, 7.858], [0.251, 2.34, 10.305], [3.154, 8.936, 8.766], [8.242, 0.125, 11.509], [3.179, 2.551, 9.557], [5.884, 4.93, 5.266], [5.624, 3.722, 22.677], [5.626, 7.223, 22.67], [8.151, 0.229, 22.871], [0.187, 7.201, 20.516], [8.148, 7.227, 22.868], [4.367, 0.222, 24.254], [5.324, 0.182, 20.471], [9.617, 3.725, 24.266], [2.897, 7.219, 22.861], [1.523, 8.914, 20.982], [1.466, 5.546, 20.995], [0.376, 0.235, 22.673], [2.283, 2.815, 14.61], [9.444, 3.148, 18.943], [4.368, 3.72, 24.26], [8.339, 4.16, 17.514], [2.763, 9.055, 19.25], [5.657, 1.974, 24.634], [7.329, 2.224, 18.168], [0.373, 3.722, 22.683], [9.617, 7.226, 24.255], [4.569, 6.702, 16.695], [0.118, 3.789, 20.561], [3.218, 1.968, 24.689], [9.38, 5.521, 20.471], [6.732, 5.474, 21.176], [0.409, 8.977, 24.617], [9.524, 2.01, 20.996], [1.785, 8.973, 23.15], [0.375, 7.221, 22.672], [2.901, 0.225, 22.864], [3.218, 8.97, 24.675], [7.92, 8.931, 17.086], [0.1, 0.217, 20.633], [5.553, 3.802, 20.437], [6.845, 0.681, 15.886], [8.467, 5.48, 24.688], [9.62, 0.226, 24.258], [5.628, 0.232, 22.675], [1.781, 1.972, 23.163], [5.22, 8.859, 16.451], [5.656, 8.973, 24.622], [1.436, 0.152, 19.136], [7.033, 5.475, 23.16], [2.722, 1.921, 19.309], [8.148, 3.726, 22.88], [8.625, 1.492, 13.831], [3.218, 5.475, 24.686], [5.494, 7.189, 20.549], [7.036, 8.977, 23.158], [1.54, 1.909, 21.005], [4.248, 3.76, 18.728], [8.075, 8.874, 19.342], [4.362, 2.045, 20.642], [4.366, 7.22, 24.25], [1.781, 5.47, 23.162], [8.47, 8.976, 24.686], [2.85, 5.424, 19.266], [0.407, 5.477, 24.634], [7.033, 1.976, 23.165], [4.244, 8.923, 20.674], [4.009, 6.936, 14.821], [6.759, 9.089, 20.984], [6.43, -0.33, 18.693], [4.276, 5.409, 20.727], [6.895, 1.914, 20.79], [9.49, 8.914, 20.815], [2.844, 8.5, 17.159], [8.469, 1.975, 24.694], [5.657, 5.474, 24.626], [0.409, 1.972, 24.637], [2.897, 3.721, 22.877], [4.716, 6.088, 13.401], [3.013, 1.839, 15.918], [6.578, 9.873, 16.933], [4.837, 7.142, 12.235], [2.847, 5.852, 17.194], [6.298, 5.809, 14.164], [6.944, 4.733, 13.066], [1.901, 7.196, 17.198], [9.751, 6.651, 17.201], [3.931, 0.233, 18.937], [6.804, 3.407, 14.387], [0.572, 7.208, 16.329], [10.197, 5.164, 17.83], [7.787, 5.641, 20.018], [7.758, 2.089, 14.989], [5.577, 4.896, 16.612], [1.672, 7.19, 19.001], [8.996, 0.321, 19.208], [3.677, 9.403, 16.236], [9.644, 7.663, 18.677], [8.265, 6.045, 16.584], [8.262, 1.882, 19.515], [7.19, 7.078, 19.422], [3.321, 0.2, 15.55], [2.101, 1.966, 17.305], [4.434, 7.075, 18.804], [4.796, 3.722, 17.275], [4.503, 2.483, 16.41], [5.768, 4.474, 15.023], [8.829, 2.892, 16.088], [4.354, 4.246, 14.393], [1.688, 3.753, 19.266], [7.086, 4.459, 19.114]]}, "run_times": ["melt and quench of 2 cells with the learned potential PET-MAD, 64 runs (177 atoms): 2,160 to 5,797 s each on 4 vCPUs (AMD EPYC, Intel Xeon).", "r²SCAN relaxation, 128 runs (177 atoms): 133 to 955 s each on 16 vCPUs (AMD EPYC, Intel Xeon).", "HSE06 single point, 4 runs (177 atoms): 702 to 1,275 s each on 16 vCPUs (AMD EPYC, Intel Xeon)."]}